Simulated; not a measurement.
{"formula": "TlAgSnF6", "space_group": "P312", "property": "band gap", "method": {"name": "HSE06, without phonons or spin–orbit coupling, but for the values that name the coupling", "program": "dft"}, "notes": ["HSE06's band edges were sought on its k-mesh, at points where the ground state's bands lie at or near their edges, and where its own levels pointed to a narrower gap. So a place that symmetry doesn't fix is usually taken from those bands, and is only rough.", "The change that spin–orbit coupling makes to the gap is from HSE06 made self-consistent with it.", "In our tests on five halides of Tl or Pb, HSE06's gap with the coupling was 0.4 to 1.0 eV narrower than the measured one.", "Coordinates of k are in the reciprocal axes of the conventional cell."], "values": {"band_gap_eV": 4.64, "gap_type": "indirect", "valence_top_at": "near k = (0.67, −0.33, 0.25)", "conduction_bottom_at": "A", "least_direct_gap_eV": 4.76, "least_direct_gap_at": "A", "band_gap_with_spin_orbit_eV": 4.51, "least_direct_gap_with_spin_orbit_eV": 4.59}, "structure": {"cell": {"a": 6.058, "c": 5.433}, "sites": [["Tl", "1a", 0, 0, 0], ["Ag", "1d", "1/3", "2/3", 0.5], ["Sn", "1f", "2/3", "1/3", 0.5], ["F", "6l", 0.4016, 0.0587, 0.7053]], "relaxed_in": "r²SCAN", "starting_structure": "a calculated one from the Alexandria database"}, "ground_state": {"method": "r²SCAN", "program": "dft", "energy_above_hull_meV_per_atom": 22, "band_gap_eV": 3.24, "band_gap_with_spin_orbit_eV": 3.09, "magnetic_order": "none"}, "notes_on_the_results": {"on_the_method": {"known_error": "In our tests on ten ionic halides to which it gave 4 to 6 eV, HSE06 was 1.1 to 2.6 eV narrower than the measured band gap."}}, "run_times": {"this_property": ["HSE06 single point with band energies, 2 runs (9 atoms): 14 s (3×3×3 k-mesh, bands at 2 k-points) and 17 s (36 k-points, bands at 4 k-points) on 16 vCPUs (AMD EPYC).", "HSE06+SOC single point with band energies (9 atoms, 3×3×3 k-mesh, bands at 2 k-points): 81 s on 16 vCPUs (AMD EPYC).", "Together these used 30 vCPU-minutes."]}}